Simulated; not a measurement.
{"formula": "Ti5Ir6Ga", "space_group": "Immm", "property": "relaxed structure and formation energy", "method": {"name": "r²SCAN", "program": "our DFT code", "known_error": "On alloys and other crystals with few anions or none in our tests, it missed measured formation enthalpies by 0.05 eV per atom and volumes by 1.5% on average. Its competing phases and elements may have used any of our builds. Put on one zero, their energies agreed within 0.13 meV per atom in nine of ten, but about one magnetic run in fifty ended in another state."}, "notes": ["A learned potential took the relaxation's first steps, and DFT finished it. No distortion of lower symmetry was looked for, except any that an order of spins or orbitals brings, so the crystal may be unstable against one.", "The values with spin–orbit coupling rest on a further run, with no atom moved and the spins started along c. All the others leave it out. In our tests on six compounds, our DFT code and VASP differed by 0.01 eV per atom on average in the coupling's effect on the formation energy.", "The hull is built from a list of measured and predicted phases of these elements, in the same method. Most of those were relaxed by a learned potential and then loosely by DFT, which in a few left the potential's cell as it was.", "In our tests the cohesive energies of 22 transition metals missed by 0.4 eV per atom on average, and a compound carries its elements' errors in proportion.", "The states at the Fermi level are averaged over about 0.1 eV.", "A label such as Ti1 counts that element's sites, in the structure's order.", "The formation energy is relative to ω-Ti (lower in r²SCAN than its usual form), fcc Ir and α-Ga.", "Our list of phases has no other structure of this formula, so none was compared.", "r²SCAN can give a metal moments that are too large, or that the real one lacks, and can choose the wrong order."], "values": {"formation_energy_eV_per_atom": -0.925, "energy_above_hull_meV_per_atom": 4, "cohesive_energy_eV_per_atom": 6.68, "band_gap_eV": 0.0, "states_at_fermi_level_per_eV_per_atom": 0.5, "unenhanced_sommerfeld_coefficient_mJ_per_K2_per_mol_of_atoms": 1.19, "density_g_per_cm3": 13.79, "volume_Å3_per_atom": 14.67, "magnetic_order": "antiferromagnetic", "kind_of_order_is_decided_in_this_method": true, "net_moment_μB_per_formula_unit": 0.0, "formation_energy_with_spin_orbit_eV_per_atom": -0.912, "band_gap_with_spin_orbit_eV": 0.0, "states_at_fermi_level_with_spin_orbit_per_eV_per_atom": 0.53, "dimensions_of_bonding": 3, "is_polar": false, "nearest_neighbours_Å": {"Ir–Ga": 2.61, "Ti–Ir": 2.64}, "neighbours": {"Ti1": "8 Ir (4 at 2.75 and 4 at 2.78 Å) and 4 Ti at 2.80 Å [cuboctahedron]", "Ti2": "8 Ir (4 at 2.64, 2 at 2.65 and 2 at 2.67 Å), 2 Ga at 2.98 Å and 4 Ti (2 at 2.98 and 2 at 3.45 Å)", "Ti3": "8 Ir (2 at 2.64 and 6 at 2.75 Å) and 6 Ti (2 at 2.80, 2 at 2.98 and 2 at 3.45 Å)", "Ir1": "2 Ga at 2.61 Å, 6 Ti (2 at 2.64, 2 at 2.67 and 2 at 2.78 Å) and 4 Ir at 2.94 Å", "Ir2": "7 Ti (2 at 2.64, 1 at 2.65 and 4 at 2.75 Å), 1 Ga at 2.65 Å and 4 Ir (2 at 2.90 and 2 at 2.94 Å)", "Ga": "8 Ir (4 at 2.61 and 4 at 2.65 Å) and 4 Ti at 2.98 Å [distorted cuboctahedron]"}, "lowest_mixture_of_other_formulas": [{"formula": "TiIr", "space_group": "Cmmm", "share_of_atoms": 0.667, "formation_energy_eV_per_atom": -0.957, "structure_is_from": "OQMD"}, {"formula": "Ir2TiGa", "space_group": "I4/mmm", "share_of_atoms": 0.333, "formation_energy_eV_per_atom": -0.874, "structure_is_from": "OQMD"}], "energy_above_that_mixture_meV_per_atom": 4}, "structure": {"cell": {"a": 4.15, "b": 6.874, "c": 12.345}, "sites": [["Ti", "2a", 0, 0, 0], ["Ti", "4i", 0, 0, 0.3262], ["Ti", "4j", 0.5, 0, 0.1524], ["Ir", "4h", 0, 0.2308, 0.5], ["Ir", "8l", 0, 0.2617, 0.1683], ["Ga", "2d", 0.5, 0, 0.5]], "relaxed_in": "r²SCAN", "before_relaxation": {"source": "a calculated one from the Alexandria database", "space_group": "Immm", "cell": {"a": 4.183, "b": 6.9, "c": 12.423}, "sites": [["Ti", "2a", 0, 0, 0], ["Ti", "4i", 0, 0, 0.3264], ["Ti", "4j", 0.5, 0, 0.1551], ["Ir", "4h", 0, 0.2341, 0.5], ["Ir", "8l", 0, 0.2605, 0.1677], ["Ga", "2d", 0.5, 0, 0.5]]}}, "notes_on_the_results": {"notes": ["The relaxed crystal is itself among the listed phases, one from Alexandria."]}, "run_times": {"relaxation_and_ground_state": ["The learned potential PET-MAD, first guess at the structure, which DFT may not use (12 atoms): 13 s on 4 vCPUs (AMD EPYC).", "Our DFT code, r²SCAN single point, 6 runs (12 atoms): from 17 s (48 k-points, spin-polarised) to 62 s (192 k-points, spin-polarised, light settings) on 4 vCPUs (AMD EPYC), summing to 3.4 min.", "Our DFT code, r²SCAN single point, 10 runs (spin-polarised): from 11 s (12 atoms, 288 k-points, light settings) to 46 s (24 atoms, 240 k-points) on 16 vCPUs (AMD EPYC), summing to 4.9 min.", "Our DFT code, r²SCAN relaxation, 2 runs (spin-polarised, 6 steps): 25 s (12 atoms, 243 k-points) and 80 s (24 atoms, 240 k-points) on 16 vCPUs (AMD EPYC).", "Our DFT code, r²SCAN single point (24 atoms, 96 k-points, spin-polarised, light settings): 49 s on 16 vCPUs (AMD EPYC).", "Our DFT code, r²SCAN single point with band energies (24 atoms, 240 k-points, bands at 120 k-points, spin-polarised): 69 s on 16 vCPUs (AMD EPYC).", "Our DFT code, r²SCAN single point with density of states (24 atoms, 64 k-points, 512-point k-mesh for the density of states, spin-polarised): 35 s on 16 vCPUs (AMD EPYC).", "Our DFT code, r²SCAN+SOC single point with density of states (24 atoms, 64 k-points, 512-point k-mesh for the density of states): 4.0 min on 16 vCPUs (AMD EPYC).", "Together these used 3.8 vCPU-hours."]}}